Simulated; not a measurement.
{"formula": "KYSiS4", "space_group": "P2_1", "property": "effective masses", "method": {"name": "r²SCAN without spin–orbit coupling or phonons, as the bare bands' conductivity masses, averaged over each edge's carriers at 300 K", "program": "The DFT code and BoltzTraP2 26.3.1", "known_error": "In our tests against HSE06 with spin–orbit coupling, r²SCAN's mean masses were 8% off for the electrons of 12 semiconductors and 13% off for the holes of nine, which were mostly too light."}, "notes": ["A carrier's mass is the harmonic mean over directions.", "The distance to the next band is the least at one k-point, among the states within 0.1 eV of the edge.", "Coordinates of k are in the reciprocal axes of the conventional cell.", "The remaining notes are on the crystal's structure and ground state.", "The gap in r²SCAN is typically 20 to 30% too narrow, by our tests."], "values": {"electron_mass_mₑ": 1.5, "electron_masses_by_direction_mₑ": {"along b": 0.93, "at 4° from a": 1.3, "at 4° from the normal to the ab plane": 7.8}, "electron_density_of_states_mass_mₑ": 2.4, "effective_density_of_conduction_states_at_300_K_per_cm3": 9.6e+19, "conduction_bottom_at": "near k = (0.44, 0, −0.14)", "distance_to_the_next_conduction_band_eV": 0.35, "hole_mass_mₑ": 2.0, "hole_masses_by_direction_mₑ": {"along b": 1.0, "at 35° from a": 2.6, "at 35° from the normal to the ab plane": 9.2}, "hole_density_of_states_mass_mₑ": 3.6, "effective_density_of_valence_states_at_300_K_per_cm3": 1.7e+20, "valence_top_at": "zone-boundary point k = (0.5, 0, −0.5)", "distance_to_the_next_valence_band_eV": 0.01}, "structure": {"cell": {"a": 6.408, "b": 6.622, "c": 8.594, "beta": 107.49}, "sites": [["K", "2a", 0.232, 0, 0.4353], ["Y", "2a", 0.2702, 0.0217, 0.9499], ["Si", "2a", 0.2785, 0.4846, 0.1751], ["S", "2a", 0.0791, 0.4311, 0.9324], ["S", "2a", 0.0816, 0.4856, 0.3308], ["S", "2a", 0.4759, 0.7489, 0.2018], ["S", "2a", 0.4814, 0.7526, 0.7783]], "relaxed_in": "r²SCAN", "starting_structure": "a calculated one from the Materials Project"}, "ground_state": {"method": "r²SCAN", "program": "dft", "energy_above_hull_meV_per_atom": 0, "magnetic_order": "none"}, "run_times": {"this_property": ["r²SCAN single point with band energies, 6 runs (14 atoms, 30 k-points): from 9 s (bands at 53 k-points) to 28 s (bands at 255 k-points) on 16 vCPUs (AMD EPYC), summing to 2.2 min.", "r²SCAN single point with band energies (14 atoms, 30 k-points, bands at 2 k-points): 14 s on 4 vCPUs (AMD EPYC).", "BoltzTraP2, band interpolation and Boltzmann transport (14 atoms, 6 bands, 722 irreducible k-points): 19 s on 4 vCPUs (AMD EPYC).", "Together these used 37 vCPU-minutes."]}}